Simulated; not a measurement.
{"formula": "KPd2Sb2", "space_group": "C2/m", "property": "Bader charges", "method": {"name": "r²SCAN+rVV10, with Bader's analysis of the density", "program": "our DFT code", "known_error": "In our tests on over 100 crystals, our DFT code's and VASP's mean charges of an element differed by 0.01 e in the median, and by about 0.3 e at most, in perchlorates, where our DFT code's match a calculation with all the electrons."}, "notes": ["A Bader charge is not an oxidation state: in a salt it's usually smaller, and in an alloy it also counts how the atoms share the space.", "Our own script averages the atoms' charges, and gives any maximum of the density on a bond between two like atoms of a non-metal or metalloid to those atoms.", "Electrons between the atoms, as in an electride, count as an atom's unless the density has a maximum there.", "The values leave out spin–orbit coupling."], "structure": {"cell": {"a": 6.236, "b": 7.039, "c": 6.174, "beta": 115.92}, "sites": [["K", "2a", 0, 0, 0], ["Pd", "4h", 0, 0.205, 0.5], ["Sb", "4i", 0.3899, 0, 0.7072]], "relaxed_in": "r²SCAN+rVV10", "starting_structure": "a calculated one from the Alexandria database"}, "values": {"mean_charges_e": {"K": 0.76, "Pd": -0.49, "Sb": 0.11}, "mean_basin_volumes_Å3": {"K": 19.7, "Pd": 22.4, "Sb": 28.7}}, "ground_state": {"method": "r²SCAN+rVV10", "program": "our DFT code", "energy_above_hull_meV_per_atom": 1, "magnetic_order": "none"}, "run_times": {"this_property": ["Our DFT code, r²SCAN+rVV10 single point with Bader charges (5 atoms, 768 k-points): 6 s on 16 vCPUs (AMD EPYC)."]}}